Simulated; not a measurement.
{"step": "CoO(iPr-amd)* → Co(iPr-amd)* + O*", "abbreviations": {"iPr-amd": "N,N'-diisopropylacetamidinate, C8H17N2"}, "face": "Co(0001)", "about": "Part of a network of reactions for the thermal atomic layer deposition of Co on itself. The slab was cut from the crystal at rev-vdW-DF2's lattice (a = 2.478, c = 4.003 Å), and is 6.0 Å thick, with its lowest 50% of atoms held. It's a magnet in rev-vdW-DF2, with up to 1.7 μB on an atom, and the learned potentials that proposed its structures take no spin. In rev-vdW-DF2's tests of this slab with Cl, CO and an adatom, a finer k-mesh than the energies' moved an energy of adsorption by up to 0.02 eV (1.2%), a wider cell (where the site was the same) by 0.01 eV (0.7%), and more held layers by 0.02 eV (0.9%), where the percentages are of those energies' mean size. r²SCAN+rVV10 makes the clean slab a stronger magnet than rev-vdW-DF2 does (1.80 μB an atom against 1.67), and can stand apart on it: counted from CH₄ and H₂, it puts a C atom 0.67 eV higher, against at most 0.13 on the pure metals without spin.", "method": "Plane-wave PAW DFT in our DFT code. rev-vdW-DF2 made the structures and vibrations, from starts that learned potentials proposed, and r²SCAN+rVV10, optB88-vdW and RPBE are single points on those structures. optB88-vdW is close kin to rev-vdW-DF2, so their agreement shows little, and RPBE has no dispersion, so it binds large fragments too weakly. A star marks what is adsorbed. Each fragment is alone in its cell on a clean face, where a film that grows is crowded and rough. Energies are electronic, with no zero-point energy unless they say so. The slab is Co100, with its lowest 50 atoms held, in a cell of 1.33 nm² by 25 Å, with a dipole correction. Its k-mesh is 2×2 shifted for structures and 2×2 shifted for energies, which are extrapolated from a Gaussian smearing of 0.2 eV. Each energy had a search for lower electronic states. rev-vdW-DF2's also tested for a magnet, and the other methods have spin only where it found one. Wavenumbers are with the slab held still, so by the reduced mass the stretch of a bond to one of its atoms is too low, by up to about half where that atom is much the lighter. Reactants and products are each at their lowest found, and apart, from runs that aren't among those timed here. Atoms count as bonded within 1.22 times the sum of their covalent radii plus 0.1 Å, and hollows of different stacking aren't told apart.", "search": "The learned potential PET-MAD began 18 scans and 40 guesses with the bonds half made, and refined the lowest, which it also tried at 24 other places. Another learned potential climbed from 32 copies of the lowest tops. A second search began from a low pose of CoO(iPr-amd)* that DFT had relaxed, and DFT also tried pulling that apart. DFT tried 6 of the lowest paths, and a lower one may exist. Moves between sites and conformers are taken to be faster than the step. One calculator jumped between all these structures, which is the likely cause of any warning on its trajectory's energy.", "known_errors": ["Against 15 barriers of small molecules on Ru, Rh, Ir and NiAl, derived from measurements (three are those of functionals that match molecular beams, one of them RPBE), the mean absolute error was 0.41 eV (46% of the mean size) in rev-vdW-DF2, 0.50 (55%) in r²SCAN+rVV10, 0.35 (39%) in optB88-vdW and 0.16 (18%) in RPBE. On average rev-vdW-DF2 put the 7 from the gas 0.56 eV (77%) too low, the 5 splittings on the surface 0.29 eV (31%) too low and the 3 recombinations 0.28 eV (22%) too high. In rev-vdW-DF2, 29 differences between them of over 0.2 eV (0.87 on average) were 58% off, and 86% had the right sign. So rev-vdW-DF2 missed our pass mark (0.2 eV and 25%, with differences under 50% off and 85% right in sign). RPBE met it. Trends between faces are barely tested. No measured case had a halogen, a precursor or a large ligand, or was on Mo or a silicide.", "In all 26 whole reactions that were checked against tabulated enthalpies (of metal halides, carbonyls and RuO₄), all four methods put the way from the gaseous precursor to the film too far uphill, by a mean 1.6 to 1.9 eV a molecule (47% to 57% of the mean size). Their spread doesn't show this error, and how it's shared among the steps is unknown.", "A random 162 steps were searched again on PET-MAD alone, about three times as hard and from another seed. In rev-vdW-DF2 its top was over 0.1 eV lower (about 14% of a typical barrier) in 24, and that much higher in 11. Only 10 of the lower ones were converged saddles that lead to the products, and those were at most 0.5 eV lower.", "As a test of the program alone, VASP made r²SCAN+rVV10 single points on the same structures for 1099 steps of smaller fragments without spin. Its barriers differed from our DFT code's by a mean 0.004 eV (0.6% of their mean size), and by at most 0.03."], "outcome": "The top is a saddle that was converged on DFT's forces, with a negative curvature along its mode. DFT relaxations from its two sides gave the structures before and after it. Those could stop at 0.05 eV/Å, so either may be a shelf and no true minimum.", "top_above_the_reactants_eV": {"rev-vdW-DF2": 0.71, "r²SCAN+rVV10": 0.79, "optB88-vdW": 0.67, "RPBE": 0.35, "range": "0.44 eV, 70% of their mean size (0.12 eV without RPBE)"}, "reaction_energy_eV": {"rev-vdW-DF2": 0.26, "r²SCAN+rVV10": 0.55, "optB88-vdW": 0.25, "RPBE": 0.15, "range": "0.40 eV, 132% of their mean size (0.30 eV without RPBE)", "signs": "agree"}, "rates": {"about": "By transition-state theory, at kT/h over the highest in free energy of the top and the two sides, with no tunnelling, diffusion or count of equivalent paths. Where two fragments meet, a constant is per site, and is to be multiplied by both coverages. The adsorbate's atoms vibrate harmonically on a rigid slab, with imaginary modes and those under 50 cm⁻¹ raised to that, which understates the entropy of what is loosely bound.", "°C": [200, 300, 400], "forward": {"rev-vdW-DF2_zero_point_change_to_the_top_eV": -0.03, "rev-vdW-DF2_prefactor_over_the_top_at_300_°C_per_s": "4.7e+13", "log10_rate_constant_per_s": {"rev-vdW-DF2": [6.3, 7.7, 8.6], "r²SCAN+rVV10": [5.5, 7.0, 8.0], "optB88-vdW": [6.8, 8.0, 8.9], "RPBE": [10.2, 10.9, 11.3], "range": [4.7, 3.9, 3.3], "range_without_RPBE": [1.3, 1.0, 0.9]}}, "backward": {"rev-vdW-DF2_zero_point_change_to_the_top_eV": -0.03, "rev-vdW-DF2_prefactor_over_the_top_at_300_°C_per_s": "2.8e+13", "log10_rate_constant_per_s": {"rev-vdW-DF2": [8.9, 9.8, 10.4], "r²SCAN+rVV10": [11.1, 11.5, 11.8], "optB88-vdW": [9.2, 10.0, 10.6], "RPBE": [11.6, 11.9, 12.2], "range": [2.7, 2.1, 1.8], "range_without_RPBE": [2.2, 1.7, 1.4]}}}, "in_rev-vdW-DF2": {"apart": {"CoO(iPr-amd)*": "Co to 3 Co; N to 2 Co; O to 3 Co", "Co(iPr-amd)*": "Co to 3 Co; N to 2 Co", "O*": "O to 3 Co"}, "along_the_path": {"before": {"eV_against_the_top_on_the_structures_mesh": -0.34, "parting_Co1–O29_Å": 1.83, "bonded": "Co to 3 Co; N to 2 Co; O to 3 Co"}, "top": {"eV_against_the_top_on_the_structures_mesh": 0.0, "parting_Co1–O29_Å": 2.54, "bonded": "Co to 3 Co; N to 1 Co; O to 3 Co"}, "after": {"eV_against_the_top_on_the_structures_mesh": -0.15, "parting_Co1–O29_Å": 3.19, "bonded": "Co to 4 Co; N to 1 Co; O to 3 Co"}}, "at_the_top": {"bonds_to_the_slab_Å": {"Co1–Co(s)": [2.29, 2.33, 2.37], "N7–Co(s)": [2.02], "O29–Co(s)": [1.86, 1.89, 1.92]}, "own_bonds_Å": {"C2–C6": 1.5, "Co1–N7": 2.22, "C6–N7": 1.41, "N7–C8": 1.49, "C8–C10": 1.53, "C8–C14": 1.53, "Co1–N18": 1.98, "C6–N18": 1.3, "N18–C19": 1.47, "C19–C21": 1.53, "C19–C25": 1.53}, "bader_charge_e": -0.83, "bader_charges_e": {"Co1": 0.54, "C2": 0.01, "C6": 0.97, "N7": -1.04, "C8": 0.33, "C10": 0.01, "C14": 0.01, "N18": -1.16, "C19": 0.35, "C21": 0.03, "C25": 0.01, "O29": -0.97}, "work_function_eV": {"clean": 5.22, "with_it": 3.9}, "d_band_centre_of_the_bonded_atoms_when_clean_eV": -1.39, "moment_of_the_cell_μB": {"clean": 165.6, "with_it": 167.33}, "largest_move_of_a_slab_atom_Å": 0.24, "wavenumbers_cm-1": "90i 41 57 64 65 92 104 114 122 126 146 160 184 188 219 230 257 263 263 278 293 334 348 364 385 415 453 460 507 522 574 653 758 812 862 884 900 906 918 928 954 1004 1016 1091 1096 1106 1133 1137 1153 1211 1238 1292 1312 1318 1338 1341 1346 1359 1366 1404 1413 1422 1425 1427 1429 1438 1441 1446 1451 1552 2674 2895 2906 2910 2914 2936 2937 2976 2978 2983 3002 3003 3004 3006 3008 3020 3054", "structure_Å": "Co1 0.00 0.00 1.77; C2 -2.01 2.86 3.74; H3 -1.36 3.75 3.72; H4 -2.23 2.63 4.79; H5 -2.95 3.11 3.23; C6 -1.34 1.70 3.06; N7 -2.02 0.85 2.16; C8 -3.02 -0.05 2.80; H9 -3.37 -0.71 1.97; C10 -2.38 -0.98 3.83; H11 -1.54 -1.54 3.37; H12 -1.99 -0.42 4.70; H13 -3.12 -1.71 4.19; C14 -4.26 0.65 3.35; H15 -4.06 1.17 4.30; H16 -4.67 1.38 2.63; H17 -5.05 -0.10 3.54; N18 -0.09 1.37 3.20; C19 0.86 2.07 4.08; H20 0.30 2.44 4.96; C21 1.90 1.06 4.55; H22 1.43 0.21 5.07; H23 2.62 1.53 5.23; H24 2.45 0.66 3.68; C25 1.51 3.25 3.36; H26 2.19 3.78 4.05; H27 2.11 2.89 2.51; H28 0.78 3.97 2.98; O29 1.37 -2.08 1.26; Co(s) -1.16 -0.75 -0.06; Co(s) 1.46 -0.68 0.03; Co(s) 0.21 1.47 -0.02; Co(s) -2.29 1.42 0.24; Co(s) 0.12 -2.88 0.10; Co(s) 2.67 -2.88 0.10"}}, "notes": ["Whatever has over nine atoms other than H is in a wider cell than the rest. Each energy is taken against its own cell's clean slab."], "run_times": ["a search for a fragment's poses with the learned potential PET-MAD (129 atoms): 1,347 s on 16 vCPUs (AMD EPYC).", "a search for a step's saddles with the learned potential PET-MAD, 2 runs (129 atoms): 2,184 to 2,536 s each on 16 vCPUs (AMD EPYC, Intel Xeon).", "rev-vdW-DF2 search for a saddle and its ends in our DFT code, with the learned potential PET-MAD choosing the steps, 4 runs (129 atoms): 1,458 to 33,833 s each on 16 vCPUs (AMD EPYC, Intel Xeon).", "rev-vdW-DF2 relaxation of a slab in our DFT code (100 atoms): 225 s on 16 vCPUs (AMD EPYC).", "rev-vdW-DF2 single point on a slab in our DFT code, with a search for lower electronic states, 3 runs (100 to 129 atoms): 328 to 685 s each on 16 vCPUs (AMD EPYC, Intel Xeon).", "r²SCAN+rVV10 single point on a slab in our DFT code, with a search for lower electronic states, 2 runs (100 to 129 atoms): 836 to 1,159 s each on 16 vCPUs (Intel Xeon).", "optB88-vdW single point on a slab in our DFT code, with a search for lower electronic states, 2 runs (100 to 129 atoms): 289 to 365 s each on 16 vCPUs (AMD EPYC).", "RPBE single point on a slab in our DFT code, with a search for lower electronic states, 2 runs (100 to 129 atoms): 297 to 935 s each on 16 vCPUs (AMD EPYC, Intel Xeon).", "searches for saddles and their ends with a learned potential, and not DFT (129 atoms): 29 s on one shared H100.", "rev-vdW-DF2 force constants of an adsorbate by finite differences in our DFT code, 5 runs (129 atoms): 1,633 to 2,536 s each on 16 vCPUs (AMD EPYC)."]}